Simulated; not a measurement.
{"formula": "SrPtO3", "space_group": "Pnma", "property": "Bader charges", "method": {"name": "r²SCAN, with Bader's analysis of the density", "program": "our DFT code", "known_error": "In our tests on over 100 crystals, our DFT code's and VASP's mean charges of an element differed by 0.01 e in the median, and by about 0.3 e at most, in perchlorates, where our DFT code's match a calculation with all the electrons."}, "notes": ["A Bader charge is not an oxidation state: in a salt it's usually smaller, and in an alloy it also counts how the atoms share the space.", "Our own script averages the atoms' charges, and gives any maximum of the density on a bond between two like atoms of a non-metal or metalloid to those atoms.", "The values leave out spin–orbit coupling."], "caution": "The crystal's structure or ground state is in some doubt; see the notes after the results.", "structure": {"cell": {"a": 5.634, "b": 7.925, "c": 5.603}, "sites": [["Sr", "4c", 0.0495, 0.25, 0.4897], ["Pt", "4a", 0, 0, 0], ["O", "4c", 0.4879, 0.25, 0.586], ["O", "8d", 0.2034, 0.543, 0.702]], "relaxed_in": "r²SCAN", "starting_structure": "a calculated one from the Open Quantum Materials Database"}, "values": {"mean_charges_e": {"Sr": 1.63, "Pt": 1.56, "O": -1.06}, "mean_basin_volumes_Å3": {"Sr": 15.0, "Pt": 12.6, "O": 11.7}}, "ground_state": {"method": "r²SCAN", "program": "our DFT code", "energy_above_hull_meV_per_atom": 59, "magnetic_order": "none"}, "notes_on_the_results": {"notes": ["The remaining notes are on the crystal's structure and ground state.", "The crystal lies 59 meV per atom above another structure of this formula, one built by analogy with a form of CaPtO₃, in space group Cmcm.", "In our tests on compounds of Rh, Ir, Pd, Pt or Au with oxygen or a halogen, so narrow a gap in r²SCAN was typically 45 to 65% narrower than HSE06's, which may itself be too wide."]}, "run_times": {"this_property": ["Our DFT code, r²SCAN single point with Bader charges (20 atoms, 150 k-points): 49 s on 4 vCPUs (Intel Xeon)."]}}